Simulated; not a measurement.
{"formula": "Ca2AuGa7", "space_group": "P4mm", "property": "surface energy and work function", "of": {"face": "(1 0 0)", "terminations": ["CaAuGa3, with CaGa4 at 2.10 Å beneath it as cut", "CaGa4, with CaAuGa3 at 2.10 Å beneath it as cut"]}, "method": {"name": "r²SCAN on a slab", "program": "dft", "known_error": "In our r²SCAN tests, work functions were 0.2 eV too low on average and up to 0.7 (37 faces of 16 crystals), and five elements' mean surface energies within 21% of measurement; compounds' are untested."}, "notes": ["The surface stress is rough: in our test on one face of a metal, it went from 0.8 to 1.9 N/m with the mesh and the thickness.", "The cut breaks 21.3 Ca–Ga (3.20 to 3.54 Å), 14.9 Ga–Ga (2.60 to 2.97 Å), 4.3 Ca–Au (3.21 Å) and 2.1 Au–Ga (2.63 Å) bonds per nm², for the two new faces together.", "The slab's two sides differ, so its energy and stress are their means, and any pair of numbers is in the order of the terminations.", "The slab is bare and stoichiometric. A learned potential (PET-OMat) chose its cut and starting positions, from which r²SCAN relaxed it, with its middle held. A reconstruction may have been missed, and no other thickness was tried.", "The values leave out spin–orbit coupling."], "caution": "The crystal's structure or ground state is in some doubt; see the notes after the results.", "values": {"mean_surface_energy_J_per_m2": 0.86, "work_function_eV": [4.0, 3.92], "mean_tensile_surface_stress_averaged_over_directions_N_per_m": 2.0, "outer_atoms_move_out_from_slab_middle_A": [{"Ca": -0.09, "Au": -0.06, "Ga": 0.17}, {"Ca": -0.16, "Ga": 0.13}]}, "structure": {"cell": {"a": 4.2, "c": 11.185}, "sites": [["Ca", "1a", 0, 0, 0], ["Ca", "1b", 0.5, 0.5, 0.505], ["Au", "1a", 0, 0, 0.6141], ["Ga", "1a", 0, 0, 0.3898], ["Ga", "1b", 0.5, 0.5, 0.1136], ["Ga", "1b", 0.5, 0.5, 0.8929], ["Ga", "2c", 0.5, 0, 0.2507], ["Ga", "2c", 0.5, 0, 0.7555]], "relaxed_in": "r²SCAN", "starting_structure": "a calculated one from the Materials Project", "slab": {"atoms": 30, "thickness_A": 12.6, "surface_cell": {"a": 4.2, "b": 11.19, "gamma": 90.0}}}, "ground_state": {"method": "r²SCAN", "program": "dft", "energy_above_hull_meV_per_atom": 0, "magnetic_order": "none"}, "notes_on_the_results": {"notes": ["The remaining notes are on the crystal's structure and ground state.", "Learned potentials relaxed some other structures of this formula and put them higher, and DFT didn't calculate them, so one may still be lower."]}, "run_times": {"this_property": ["The learned potential PET-OMat, first guess at the structure, which DFT may not use (10 atoms): 7 s on 4 vCPUs (Intel Xeon).", "The learned potential PET-OMat, screening and relaxations of candidate slabs, 3 runs (at most 112 atoms): from 33 s (1 face) to 7.1 min (12 faces) on 16 vCPUs (AMD EPYC), summing to 8.3 min.", "r²SCAN relaxation in a fixed cell, 4 runs (cell with vacuum): from 21 s (20 atoms, 49 k-points, 5 steps) to 2.4 min (30 atoms, 36 k-points, 5 steps) on 16 vCPUs (Intel Xeon), summing to 5.5 min.", "r²SCAN single point, 6 runs: from 35 s (10 atoms, 1,250 k-points) to 2.2 min (20 atoms, 100 k-points, cell with vacuum) on 16 vCPUs, summing to 7.5 min.", "r²SCAN single point, 2 runs: 2.1 min (10 atoms, 1,040 k-points) and 7.0 min (30 atoms, 65 k-points, cell with vacuum) on 4 vCPUs (Intel Xeon).", "Together these used 6.3 vCPU-hours.", "These runs were for 4 cuts of its faces together."]}}